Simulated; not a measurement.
{"formula": "Zr3Zn5", "space_group": "Amm2", "property": "orbital make-up of the electronic states", "method": {"name": "r²SCAN, with Löwdin's projections of the states", "program": "our DFT code", "known_error": "In our tests on 61 crystals, our DFT code and VASP agreed within 0.05 eV on a centre and 1 point on a share nine times in ten, but another choice of orbitals often changes a share by 10 to 60% of itself, and typically moves a centre by 0.1 eV, or by 0.3 for an early metal's d and 0.7 for a metal's p."}, "notes": ["Our DFT code projects the states on free atoms' orbitals, made orthogonal by Löwdin's method, and our own script averages over energy, so counts and shares are approximate.", "A shell's centre is the mean energy of the middle 80% of its filled states, over all its element's atoms, and its marks are the means around their 10% and 90% points. Its count includes its share of the bonds, so a formally empty shell has one too.", "In our tests against measurement (in arXiv:1505.05245 and arXiv:2007.11150), r²SCAN put the d states of Zn and Cd 1.6 to 3.2 eV too high.", "Energies are from the Fermi level, and states are counted down to −17 eV. A shell may have gaps between its marks, so its centre is a mean and needn't be a level. Weight in a distant band can pull a mark far out, and the centre too.", "Densities of states are of both spins, and are converged to about 5%, except beside narrow peaks and in dips. Those at the Fermi level are averaged over about 0.1 eV, so beside a steep edge they take in its tail.", "The rest of the states lies in shells that aren't named, such as most elements' outer s, or in no orbital, as between the atoms. Most metals' empty p shells aren't projected on, so their neighbours' counts and shares take in part of that weight."], "values": {"filled_shells": {"Zr 4d": {"electrons_per_atom": 3.6, "centre_eV": -1.67, "lower_mark_eV": -5.0, "upper_mark_eV": -0.3}, "Zn 3d": {"electrons_per_atom": 9.9, "centre_eV": -7.35, "lower_mark_eV": -7.8, "upper_mark_eV": -7.0}}, "states_at_the_fermi_level_per_eV_per_atom": 0.49, "mean_states_per_eV_per_atom_in_ranges_from_the_fermi_level": {"−1.5 to 0 eV": 0.69, "−0.3 to 0 eV": 0.63, "0 to 0.3 eV": 0.37, "0 to 1.5 eV": 0.49}, "shares_at_the_fermi_level_percent": {"Zr 4d": 73, "Zn 3d": 2, "the rest": 25}, "states_at_the_fermi_level_per_eV_per_atom_of_its_element": {"Zr 4d": 0.96, "Zn 3d": 0.012}}, "structure": {"cell": {"a": 4.309, "b": 11.18, "c": 5.805}, "sites": [["Zr", "2a", 0, 0, 0], ["Zr", "4e", 0.5, 0.1393, 0.2929], ["Zn", "2a", 0, 0, 0.4926], ["Zn", "4d", 0, 0.2299, 0.5929], ["Zn", "4e", 0.5, 0.1138, 0.7708]], "relaxed_in": "r²SCAN", "starting_structure": "a calculated one from the Alexandria database"}, "ground_state": {"method": "r²SCAN", "program": "our DFT code", "energy_above_hull_meV_per_atom": 116, "magnetic_order": "none"}, "notes_on_the_results": {"notes": ["Within 1.5 eV of the Fermi level the density of states, per eV and atom and averaged over about 0.1 eV, is highest (1.00) at −0.95 eV. It stays above half of that from −1.68 to −0.03 eV, which reaches beyond those 1.5 eV. Within 1.5 eV of the Fermi level it is lowest (0.29) at +0.40 eV.", "The remaining notes are on the crystal's structure and ground state.", "Another structure of this formula, one from Alexandria in space group Cmcm, lies 71 meV per atom below the crystal."]}, "run_times": {"this_property": ["Our DFT code, r²SCAN single point with density of states (8 atoms, 392 k-points, 2,535-point k-mesh for the density of states): 62 s on 16 vCPUs (Intel Xeon)."]}}